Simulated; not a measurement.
{"formula": "BiSc(BO3)2", "space_group": "R-3", "property": "effective masses", "method": {"name": "r²SCAN without spin–orbit coupling or phonons, as the bare bands' conductivity masses, averaged over each edge's carriers at 300 K", "program": "The DFT code and BoltzTraP2 26.3.1", "known_error": "Without spin–orbit coupling, masses in compounds of Tl, Pb, Bi, Po or At can be far off, and in our tests on two lead chalcogenides were about four times the measured ones or more."}, "notes": ["A carrier's mass is the harmonic mean over directions.", "The distance to the next band is the least at one k-point, among the states within 0.1 eV of the edge.", "Spin–orbit coupling on its heavy atoms can change the masses markedly.", "Coordinates of k are in the reciprocal axes of the conventional cell.", "The remaining notes are on the crystal's structure and ground state.", "With spin–orbit coupling a gap in r²SCAN is usually too narrow, so it needn't be nearer the real one than the gap without."], "structure": {"cell": {"a": 4.949, "c": 16.133}, "sites": [["Bi", "3a", 0, 0, 0], ["Sc", "3b", 0, 0, 0.5], ["B", "6c", 0, 0, 0.2438], ["O", "18f", 0.0341, 0.2937, 0.2448]], "relaxed_in": "r²SCAN", "starting_structure": "a calculated one, made by putting other elements into a structure from the Materials Project or the Crystallography Open Database and relaxing it with the learned potential PET-OMat"}, "values": {"electron_mass_mₑ": 1.1, "electron_masses_by_direction_mₑ": {"in the ab plane": 1.1, "along c": 1.1}, "electron_density_of_states_mass_mₑ": 2.6, "effective_density_of_conduction_states_at_300_K_per_cm3": 1.1e+20, "conduction_bottom_at": "zone-boundary point k = (0.5, 0, 0.5)", "distance_to_the_next_conduction_band_eV": 0.38, "hole_mass_mₑ": 2.1, "hole_masses_by_direction_mₑ": {"in the ab plane": 1.8, "along c": 3.5}, "hole_density_of_states_mass_mₑ": 7.0, "effective_density_of_valence_states_at_300_K_per_cm3": 4.6e+20, "valence_top_at": "near k = (0.17, 0.13, 0.51)", "distance_to_the_next_valence_band_eV": 0.81}, "ground_state": {"method": "r²SCAN", "program": "dft", "energy_above_hull_meV_per_atom": 0, "magnetic_order": "none"}, "notes_on_the_results": {"notes": ["The remaining notes are on the crystal's structure and ground state.", "Without spin–orbit coupling, a wide gap in r²SCAN of an oxide of Bi is typically within about 10% of the measured edge of absorption."]}, "run_times": {"this_property": ["r²SCAN single point with band energies, 2 runs (10 atoms, 98 k-points): 5 s (bands at 1 k-point) and 11 s (bands at 114 k-points) on 4 vCPUs (AMD EPYC).", "r²SCAN single point with band energies, 4 runs (10 atoms, 98 k-points): from 9 s (bands at 292 k-points) to 10 s (bands at 320 k-points) on 16 vCPUs (AMD EPYC), summing to 37 s.", "BoltzTraP2, band interpolation and Boltzmann transport (10 atoms, 3 bands, 629 irreducible k-points): 12 s on 4 vCPUs (AMD EPYC).", "Together these used 12 vCPU-minutes."]}}